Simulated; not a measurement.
{"formula": "MgAu5Ga", "space_group": "P4/mmm", "property": "Bader charges", "method": {"name": "r²SCAN, with Bader's analysis of the density", "program": "our DFT code", "known_error": "In our tests on over 100 crystals, our DFT code's and VASP's mean charges of an element differed by 0.01 e in the median, and by about 0.3 e at most, in perchlorates, where our DFT code's match a calculation with all the electrons."}, "notes": ["A Bader charge is not an oxidation state: in a salt it's usually smaller, and in an alloy it also counts how the atoms share the space.", "Our own script averages the atoms' charges, and gives any maximum of the density on a bond between two like atoms of a non-metal or metalloid to those atoms.", "Electrons between the atoms, as in an electride, count as an atom's unless the density has a maximum there.", "The values leave out spin–orbit coupling."], "structure": {"cell": {"a": 4.231, "c": 7.003}, "sites": [["Mg", "1a", 0, 0, 0], ["Au", "1c", 0.5, 0.5, 0], ["Au", "4i", 0, 0.5, 0.2812], ["Ga", "1d", 0.5, 0.5, 0.5]], "relaxed_in": "r²SCAN", "starting_structure": "a calculated one from the Alexandria database"}, "values": {"mean_charges_e": {"Mg": 1.66, "Au": -0.49, "Ga": 0.8}, "mean_basin_volumes_Å3": {"Mg": 5.7, "Au": 21.7, "Ga": 11.3}}, "ground_state": {"method": "r²SCAN", "program": "our DFT code", "energy_above_hull_meV_per_atom": 21, "magnetic_order": "none"}, "run_times": {"this_property": ["Our DFT code, r²SCAN single point with Bader charges (7 atoms, 720 k-points): 20 s on 4 vCPUs (AMD EPYC)."]}}